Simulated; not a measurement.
{"material": "Cu on InAlP₂(001)", "family": "semiconductors under one contact", "design": {"semiconductor": "InAlP2", "face": "(001)", "contact": "Cu"}, "name": "Cu on InAlP₂(001)", "semiconductor": "InAlP2", "semiconductor_face": "(001)", "contact": "Cu", "contact_structure": "fcc", "contact_space_group": "Fm-3m", "spin": "none, so any magnetic order is left out", "terminating_element": null, "segregated_element": null, "method": "Periodic cells of alternating semiconductor and contact, each with two interfaces and its own orientation of the contact, which takes the strain. The learned potential PET-MAD chose each cell's endings and arrangement. Our DFT code then relaxed all but the semiconductor's middle in r²SCAN (PAW, 480 eV). A barrier joins r²SCAN's Fermi level to the bulk's HSE06 band edges through the electrostatic potential in that middle, with spin–orbit coupling in the valence edge. It and the interface energy are means of the cell's two interfaces. The interface energy is against the bulk semiconductor and the strained contact, whose strain energy is the learned potential's, at the chemical potentials given, which are in the middle of any range that is left free, and against the pure element for any added atoms. That with no reservoir has each cell at the potentials that favour it least, of those that the two crystals allow with the difference between the two mixed elements held as given. A relaxation has settled once its forces are under 0.12 eV/Å and the next step promises under 0.03 eV, or once they are under 0.35 eV/Å and two steps have gained under 0.03 eV.", "check_against_measurements": {"summary": "The calculated electron barriers were compared with 84 published values, for cleanly laid metals and a few silicides on 16 semiconductors, and their difference between two semiconductors under one contact was 0.42 eV off (root mean square), or 0.38 eV without two partly finished cases. Diamond, SiC, GaN and ZnO were then set aside, as their barriers had been 0.6 to 1.2 eV off in separate checks of changing the contact, and on the other eleven it was 0.30 eV off, against 0.58 eV for predicting none, with barriers that were 0.16 eV too low on average, and nearly 0.4 eV on ZnS, ZnTe and CdTe. The difference between two contacts on one III–V crystal was worse than predicting none, and so was that between two nitrides or other such compounds on Si or Ge. On Ge, counting a later comparison, six of the seven contacts that were calculated under 0.35 eV measure 0.49 to 0.60. The ordered alloys, InAs, GaSb, AlSb, AlP, BP, BAs, BeTe, CdSe, the polar faces of CdS, compound contacts on any of these but Si and Ge, hole barriers, interface energies and the effect of changing the face are unchecked.", "properties": {"electron barrier": {"bar": "missed, with an error in a change of 0.42 eV, against a bar of 0.40 and 1.50 for predicting no change, once two partly finished cases are counted", "least_change_taken_as_resolved": "0.45 eV"}}, "failed": {"a barrier's change between two contacts on one III–V crystal": "an error in a change of 0.22 eV, against a bar of 0.40 and 0.17 for predicting no change", "a barrier's change between two nitrides or other such compounds on Si or Ge": "an error in a change of 0.36 eV, against a bar of 0.40 and 0.26 for predicting no change"}}, "notes": ["every interface is clean and at 0 K; the search lets the outer 3 to 4 Å of each crystal mix, which for a reactive metal can take up most or all of the contact, as that may be only 11 Å thick", "the search is short and can miss the lowest arrangement, and the barriers have no image lowering or band bending", "the k-mesh is shifted to leave out the zone's centre, so states at a band's very edge aren't sampled; a negative barrier means that the Fermi level lies in the band, and its size is rough", "VASP supplied the band edges' small steps from the k-mesh to the true extrema, and the spin–orbit shift", "the two mixed elements' chemical potentials differ as the energies of formation of InP and AlP do, or as nearly as the contact allows", "InAlP₂ is an ordered crystal, which stands for the alloy with equal parts"], "caution": "Some of these results are doubtful; see the notes after them.", "electron_barrier_eV": 1.1, "hole_barrier_eV": 1.13, "hse06_band_gap_eV": 2.23, "interface_energy_J_per_m2": 1.07, "interface_energy_with_no_reservoir_J_per_m2": 1.21, "values_are": "means over the cells", "cells_without_a_result": 0, "barrier_standard_error_eV": 0.07, "barrier_standard_error_is": "from the 0.14 eV by which such a contact's cells usually scatter", "chemical_potentials_against_the_elements_eV": {"In": -0.36, "Al": -1.1, "P": -0.36, "Cu": 0.0}, "cells": [{"contact_face": "(100)", "contact_strains_percent": [0.3, 0.3], "area_angstrom2": 64.4, "formula": "Al16Cu79In16P34", "electron_barrier_eV": 1.15, "hole_barrier_eV": 1.08, "interface_energy_J_per_m2": 1.09, "rough_electron_barriers_at_the_semiconductors_upper_and_lower_faces_from_the_field_in_its_middle_eV": [0.99, 1.3], "k_mesh": [4, 4, 1], "largest_force_eV_per_angstrom": 0.041, "relaxation_settled": true, "thickest_mixed_layer_angstrom": 0.5, "contact_atoms": 79, "contact_atoms_over_3.6_angstrom_from_the_semiconductors": 48, "structure_from_the_learned_potential": {"lattice_angstrom": [[8.024, 0.0, 0.0], [0.0, 8.024, 0.0], [-2.52, -0.841, 37.448]], "species": ["Cu", "Cu", "Cu", "Cu", "Cu", "Cu", "Cu", "Cu", "Cu", "Cu", "Cu", "Cu", "Cu", "Cu", "Cu", "Cu", "Cu", "Cu", "Cu", "Cu", "P", "P", "Cu", "In", "In", "In", "In", "P", "P", "P", "P", "Al", "Al", "Al", "Al", "P", "P", "P", "P", "In", "In", "In", "In", "P", "P", "P", "P", "Al", "Al", "Al", "Al", "P", "P", "P", "P", "In", "In", "In", "In", "P", "P", "P", "P", "Al", "Al", "Al", "Al", "P", "P", "P", "P", "In", "In", "In", "In", "P", "P", "P", "P", "Al", "Al", "Al", "Al", "P", "P", "P", "P", "Cu", "Cu", "Cu", "Cu", "Cu", "Cu", "Cu", "Cu", "Cu", "Cu", "Cu", "Cu", "Cu", "Cu", "Cu", "Cu", "Cu", "Cu", "Cu", "Cu", "Cu", "Cu", "Cu", "Cu", "Cu", "Cu", "Cu", "Cu", "Cu", "Cu", "Cu", "Cu", "Cu", "Cu", "Cu", "Cu", "Cu", "Cu", "Cu", "Cu", "Cu", "Cu", "Cu", "Cu", "Cu", "Cu", "Cu", "Cu", "Cu", "Cu", "Cu", "Cu", "Cu", "Cu", "Cu", "Cu", "Cu", "Cu"], "cartesian_positions_angstrom": [[6.145, 7.99, -14.163], [2.12, 3.991, -14.143], [4.564, 4.793, -14.121], [5.32, 2.406, -14.114], [7.703, 3.172, -14.111], [2.926, 1.546, -14.106], [3.7, 7.188, -14.104], [0.548, 0.759, -14.102], [6.957, 5.556, -14.107], [1.32, 6.42, -14.084], [5.364, 6.349, -12.388], [6.927, 1.591, -12.377], [3.759, 3.196, -12.381], [1.275, 2.326, -12.379], [4.51, 0.799, -12.371], [0.479, 4.783, -12.35], [2.973, 5.626, -12.331], [7.779, 7.188, -12.321], [6.129, 3.958, -12.171], [2.129, 7.994, -12.126], [2.108, 3.928, -11.009], [6.156, 7.998, -10.93], [3.967, 7.335, -10.459], [1.704, 6.262, -9.879], [5.998, 5.415, -9.861], [2.072, 1.547, -9.843], [6.08, 2.4, -9.838], [3.942, 6.068, -8.353], [0.06, 1.987, -8.285], [4.061, 2.015, -8.293], [7.894, 5.995, -8.223], [3.973, 4.034, -7.039], [4.054, 0.011, -7.001], [7.97, 0.016, -6.977], [0.056, 3.976, -6.972], [6.008, -0.001, -5.656], [6.012, 4.013, -5.73], [2.006, -0.004, -5.722], [2.031, 4.017, -5.668], [6.018, 6.018, -4.14], [6.018, 2.006, -4.14], [2.006, 6.018, -4.14], [2.006, 2.006, -4.14], [0.0, 6.018, -2.588], [0.0, 2.006, -2.588], [4.012, 6.018, -2.588], [4.012, 2.006, -2.588], [0.0, 0.0, -1.294], [8.024, 4.012, -1.294], [4.012, 8.024, -1.294], [4.012, 4.012, -1.294], [6.018, 0.0, 0.0], [6.018, 4.012, 0.0], [2.006, 0.0, 0.0], [2.006, 4.012, 0.0], [6.018, 6.018, 1.552], [6.018, 2.006, 1.552], [2.006, 6.018, 1.552], [2.006, 2.006, 1.552], [0.0, 6.018, 3.104], [0.0, 2.006, 3.104], [4.012, 6.018, 3.104], [4.012, 2.006, 3.104], [0.0, 0.0, 4.398], [8.024, 4.012, 4.398], [4.012, 8.024, 4.398], [4.012, 4.012, 4.398], [6.018, -0.005, 5.704], [6.018, 4.004, 5.691], [2.006, -0.008, 5.69], [2.006, 4.007, 5.703], [1.997, 1.99, 7.245], [6.009, 6.003, 7.246], [6.02, 2.01, 7.252], [2.009, 6.022, 7.25], [4.006, 1.995, 8.799], [8.02, 6.004, 8.798], [4.011, 6.009, 8.811], [8.024, 1.984, 8.811], [0.049, 4.007, 10.09], [3.969, 3.99, 10.096], [4.057, 0.004, 10.101], [7.983, 7.993, 10.106], [6.028, 3.978, 11.403], [2.016, 7.991, 11.424], [1.996, 4.002, 11.56], [6.008, 8.008, 11.568], [6.481, 5.945, 12.496], [2.476, 1.945, 12.497], [5.512, 2.031, 12.522], [1.478, 6.038, 12.528], [7.929, 3.245, 12.612], [3.917, 7.214, 12.613], [0.097, 0.646, 12.621], [4.115, 4.615, 12.618], [2.011, 7.969, 14.236], [6.021, 3.955, 14.253], [4.421, 0.781, 14.426], [7.621, 7.103, 14.435], [0.407, 4.797, 14.442], [3.608, 3.085, 14.447], [2.85, 5.557, 14.493], [1.16, 2.336, 14.507], [6.857, 1.55, 14.503], [5.178, 6.343, 14.512], [4.432, 4.705, 16.212], [2.009, 3.946, 16.209], [7.602, 3.186, 16.213], [5.234, 2.354, 16.201], [3.591, 7.198, 16.206], [1.229, 6.372, 16.195], [6.804, 5.536, 16.201], [2.789, 1.517, 16.196], [0.421, 0.694, 16.208], [6.02, 7.958, 16.208], [2.822, 5.55, 17.98], [0.408, 4.762, 17.986], [6.017, 3.945, 18.009], [3.608, 3.129, 17.991], [2.006, 7.957, 18.01], [7.623, 7.144, 17.989], [5.209, 6.354, 17.979], [1.198, 2.34, 17.98], [6.834, 1.536, 17.981], [4.418, 0.748, 17.989], [1.213, 6.348, 19.776], [6.82, 5.548, 19.771], [4.413, 4.748, 19.774], [2.004, 3.948, 19.767], [0.401, 0.737, 19.777], [6.02, 7.958, 19.767], [3.618, 7.155, 19.769], [7.629, 3.144, 19.767], [5.226, 2.335, 19.775], [2.806, 1.535, 19.778], [7.626, 7.151, 21.538], [5.228, 6.347, 21.551], [2.815, 5.549, 21.557], [0.4, 4.749, 21.56], [6.824, 1.536, 21.564], [4.42, 0.733, 21.554], [2.008, 7.954, 21.558], [6.025, 3.943, 21.555], [3.616, 3.141, 21.529], [1.202, 2.344, 21.554]]}, "structure_relaxed_in_r2scan": {"lattice_angstrom": [[8.024, 0.0, 0.0], [0.0, 8.024, 0.0], [-2.521, -0.823, 37.545]], "species": ["Cu", "Cu", "Cu", "Cu", "Cu", "Cu", "Cu", "Cu", "Cu", "Cu", "Cu", "Cu", "Cu", "Cu", "Cu", "Cu", "Cu", "Cu", "Cu", "Cu", "P", "P", "Cu", "In", "In", "In", "In", "P", "P", "P", "P", "Al", "Al", "Al", "Al", "P", "P", "P", "P", "In", "In", "In", "In", "P", "P", "P", "P", "Al", "Al", "Al", "Al", "P", "P", "P", "P", "In", "In", "In", "In", "P", "P", "P", "P", "Al", "Al", "Al", "Al", "P", "P", "P", "P", "In", "In", "In", "In", "P", "P", "P", "P", "Al", "Al", "Al", "Al", "P", "P", "P", "P", "Cu", "Cu", "Cu", "Cu", "Cu", "Cu", "Cu", "Cu", "Cu", "Cu", "Cu", "Cu", "Cu", "Cu", "Cu", "Cu", "Cu", "Cu", "Cu", "Cu", "Cu", "Cu", "Cu", "Cu", "Cu", "Cu", "Cu", "Cu", "Cu", "Cu", "Cu", "Cu", "Cu", "Cu", "Cu", "Cu", "Cu", "Cu", "Cu", "Cu", "Cu", "Cu", "Cu", "Cu", "Cu", "Cu", "Cu", "Cu", "Cu", "Cu", "Cu", "Cu", "Cu", "Cu", "Cu", "Cu", "Cu", "Cu"], "cartesian_positions_angstrom": [[6.146, 7.981, -14.147], [2.121, 3.98, -14.133], [4.562, 4.796, -14.134], [5.324, 2.398, -14.116], [7.714, 3.159, -14.11], [2.927, 1.54, -14.109], [3.706, 7.175, -14.108], [0.544, 0.761, -14.11], [6.96, 5.549, -14.098], [1.32, 6.408, -14.082], [5.366, 6.343, -12.37], [6.928, 1.59, -12.36], [3.77, 3.178, -12.37], [1.28, 2.321, -12.359], [4.505, 0.799, -12.359], [0.488, 4.786, -12.325], [2.98, 5.612, -12.32], [7.784, 7.175, -12.289], [6.141, 3.957, -12.171], [2.135, 7.982, -12.13], [2.129, 3.916, -10.993], [6.144, 8.01, -10.918], [3.961, 7.292, -10.452], [1.656, 6.282, -9.933], [6.004, 5.409, -9.864], [2.091, 1.513, -9.856], [6.062, 2.435, -9.852], [3.916, 6.074, -8.36], [0.059, 1.993, -8.309], [4.059, 2.019, -8.286], [7.893, 6.004, -8.22], [3.968, 4.04, -7.041], [4.051, 0.014, -6.997], [7.968, 0.028, -6.983], [0.058, 3.974, -6.977], [6.007, 0.001, -5.656], [6.011, 4.016, -5.73], [2.0, 0.0, -5.718], [2.028, 4.018, -5.666], [6.018, 6.018, -4.14], [6.018, 2.006, -4.14], [2.006, 6.018, -4.14], [2.006, 2.006, -4.14], [0.0, 6.018, -2.588], [0.0, 2.006, -2.588], [4.012, 6.018, -2.588], [4.012, 2.006, -2.588], [0.0, 0.0, -1.294], [8.024, 4.012, -1.294], [4.012, 8.024, -1.294], [4.012, 4.012, -1.294], [6.018, 0.0, 0.0], [6.018, 4.012, 0.0], [2.006, 0.0, 0.0], [2.006, 4.012, 0.0], [6.018, 6.018, 1.552], [6.018, 2.006, 1.552], [2.006, 6.018, 1.552], [2.006, 2.006, 1.552], [0.0, 6.018, 3.104], [0.0, 2.006, 3.104], [4.012, 6.018, 3.104], [4.012, 2.006, 3.104], [0.0, 0.0, 4.398], [8.024, 4.012, 4.398], [4.012, 8.024, 4.398], [4.012, 4.012, 4.398], [6.016, -0.003, 5.705], [6.018, 4.006, 5.696], [2.006, -0.006, 5.695], [2.005, 4.007, 5.707], [1.998, 1.99, 7.245], [6.01, 6.005, 7.244], [6.018, 2.008, 7.249], [2.007, 6.021, 7.249], [4.005, 1.999, 8.804], [8.017, 6.008, 8.803], [4.01, 6.007, 8.805], [8.021, 1.985, 8.806], [0.045, 4.004, 10.078], [3.962, 3.994, 10.094], [4.055, -0.001, 10.088], [7.978, 7.997, 10.103], [6.031, 3.988, 11.423], [2.022, 8.006, 11.434], [1.98, 4.016, 11.569], [5.992, 8.015, 11.581], [6.483, 5.953, 12.486], [2.47, 1.958, 12.481], [5.505, 2.042, 12.51], [1.481, 6.057, 12.52], [7.922, 3.202, 12.587], [3.906, 7.183, 12.591], [0.105, 0.646, 12.608], [4.114, 4.628, 12.605], [2.011, 7.973, 14.216], [6.019, 3.958, 14.222], [4.411, 0.776, 14.388], [7.635, 7.104, 14.416], [0.398, 4.789, 14.399], [3.621, 3.087, 14.42], [2.847, 5.559, 14.471], [1.165, 2.331, 14.482], [6.856, 1.551, 14.473], [5.18, 6.341, 14.485], [4.43, 4.706, 16.188], [2.007, 3.947, 16.201], [7.604, 3.186, 16.189], [5.239, 2.344, 16.181], [3.594, 7.2, 16.184], [1.23, 6.36, 16.176], [6.808, 5.537, 16.181], [2.794, 1.525, 16.181], [0.418, 0.696, 16.186], [6.018, 7.959, 16.202], [2.83, 5.548, 17.991], [0.403, 4.768, 17.995], [6.016, 3.945, 18.01], [3.611, 3.131, 17.999], [2.003, 7.955, 18.01], [7.626, 7.143, 17.998], [5.208, 6.354, 17.989], [1.196, 2.344, 17.993], [6.841, 1.535, 17.994], [4.41, 0.752, 18.001], [1.214, 6.355, 19.816], [6.817, 5.548, 19.808], [4.422, 4.748, 19.814], [2.011, 3.953, 19.797], [0.406, 0.735, 19.816], [6.023, 7.958, 19.798], [3.615, 7.16, 19.8], [7.627, 3.15, 19.801], [5.226, 2.341, 19.81], [2.798, 1.538, 19.814], [7.627, 7.151, 21.605], [5.225, 6.359, 21.624], [2.822, 5.558, 21.621], [0.398, 4.756, 21.617], [6.826, 1.544, 21.624], [4.415, 0.739, 21.609], [2.009, 7.957, 21.64], [6.025, 3.948, 21.641], [3.621, 3.143, 21.597], [1.202, 2.357, 21.623]]}}, {"contact_face": "(100)", "contact_strains_percent": [-1.6, -1.6], "area_angstrom2": 80.5, "formula": "Al20Cu103In20P44", "electron_barrier_eV": 1.08, "hole_barrier_eV": 1.15, "interface_energy_J_per_m2": 1.06, "depth_of_the_deepest_atom_whose_bonding_differs_from_the_bulks_angstrom": 4.4, "k_mesh": [4, 4, 1], "largest_force_eV_per_angstrom": 0.02, "relaxation_settled": true, "thickest_mixed_layer_angstrom": 3.2, "contact_atoms": 103, "contact_atoms_over_3.6_angstrom_from_the_semiconductors": 66, "structure_from_the_learned_potential": {"lattice_angstrom": [[4.012, 8.024, 0.0], [-8.024, 4.012, 0.0], [-2.626, -2.667, 38.182]], "species": ["Cu", "Cu", "Cu", "Cu", "Cu", "Cu", "Cu", "Cu", "Cu", "Cu", "Cu", "Cu", "Cu", "P", "Cu", "Cu", "Cu", "Cu", "Cu", "Cu", "Cu", "Cu", "Cu", "Cu", "Cu", "Cu", "P", "P", "P", "In", "In", "In", "In", "Cu", "In", "P", "P", "P", "P", "P", "Al", "Al", "Al", "Al", "Al", "P", "P", "P", "P", "P", "In", "In", "In", "In", "In", "P", "P", "P", "P", "P", "Al", "Al", "Al", "Al", "Al", "P", "P", "P", "P", "P", "In", "In", "In", "In", "In", "P", "P", "P", "P", "P", "Al", "Al", "Al", "Al", "Al", "P", "P", "P", "P", "P", "In", "In", "In", "In", "In", "P", "P", "P", "P", "P", "Al", "Al", "Al", "Al", "Al", "P", "P", "P", "P", "P", "Cu", "Cu", "Cu", "Cu", "Cu", "Cu", "Cu", "Cu", "Cu", "Cu", "Cu", "Cu", "Cu", "Cu", "Cu", "Cu", "Cu", "Cu", "Cu", "Cu", "Cu", "Cu", "Cu", "Cu", "Cu", "Cu", "Cu", "Cu", "Cu", "Cu", "Cu", "Cu", "Cu", "Cu", "Cu", "Cu", "Cu", "Cu", "Cu", "Cu", "Cu", "Cu", "Cu", "Cu", "Cu", "Cu", "Cu", "Cu", "Cu", "Cu", "Cu", "Cu", "Cu", "Cu", "Cu", "Cu", "Cu", "Cu", "Cu", "Cu", "Cu", "Cu", "Cu", "Cu", "Cu", "Cu", "Cu", "Cu", "Cu", "Cu", "Cu", "Cu", "Cu", "Cu", "Cu", "Cu", "Cu"], "cartesian_positions_angstrom": [[-4.613, 4.784, -14.435], [-2.422, 6.1, -14.412], [3.099, 6.343, -14.356], [-3.439, 2.596, -14.365], [-0.268, 7.251, -14.354], [-5.877, 7.003, -14.358], [-1.259, 3.88, -14.34], [0.016, 1.766, -14.322], [-6.783, 3.591, -14.323], [0.931, 5.088, -14.305], [-3.711, 8.255, -14.303], [1.894, 8.502, -14.293], [-1.545, 9.362, -14.29], [-4.076, 6.5, -12.812], [-3.064, 4.433, -12.588], [-6.111, 5.434, -12.506], [-0.761, 5.749, -12.505], [-5.022, 2.944, -12.501], [-3.345, 9.998, -12.479], [1.573, 6.567, -12.483], [-0.366, 0.214, -12.425], [-1.939, 2.199, -12.454], [0.363, 3.416, -12.407], [0.033, 8.699, -12.428], [-5.36, 8.361, -12.21], [-2.236, 7.798, -12.204], [-1.429, 4.04, -11.113], [-6.54, 3.81, -11.046], [1.806, 8.292, -11.059], [-6.041, 6.468, -10.041], [-1.922, 9.43, -10.024], [1.993, 5.657, -9.959], [-1.904, 6.363, -9.892], [3.679, 7.993, -9.652], [-2.036, 2.269, -9.404], [-4.029, 6.06, -8.439], [-3.95, 9.982, -8.379], [0.069, 6.023, -8.285], [-0.166, 10.045, -8.214], [0.168, 1.998, -8.209], [-4.027, 8.003, -7.025], [-4.084, 4.092, -7.041], [0.046, 8.01, -6.964], [-3.958, 11.971, -6.981], [-0.013, 4.048, -6.952], [-6.008, 4.018, -5.668], [2.011, 4.013, -5.689], [2.056, 8.023, -5.695], [-2.059, 4.015, -5.725], [-2.007, 8.014, -5.713], [-2.006, 10.03, -4.14], [-6.018, 6.018, -4.14], [2.006, 6.018, -4.14], [-2.006, 2.006, -4.14], [-2.006, 6.018, -4.14], [0.0, 10.03, -2.588], [-4.012, 6.018, -2.588], [-4.012, 10.03, -2.588], [0.0, 2.006, -2.588], [0.0, 6.018, -2.588], [-4.012, 4.012, -1.294], [-4.012, 8.024, -1.294], [0.0, 0.0, -1.294], [0.0, 4.012, -1.294], [0.0, 8.024, -1.294], [-6.018, 4.012, 0.0], [2.006, 4.012, 0.0], [2.006, 8.024, 0.0], [-2.006, 4.012, 0.0], [-2.006, 8.024, 0.0], [-2.006, 10.03, 1.552], [-6.018, 6.018, 1.552], [2.006, 6.018, 1.552], [-2.006, 2.006, 1.552], [-2.006, 6.018, 1.552], [0.0, 10.03, 3.104], [-4.012, 6.018, 3.104], [-4.012, 10.03, 3.104], [0.0, 2.006, 3.104], [0.0, 6.018, 3.104], [-4.012, 4.012, 4.398], [-4.012, 8.024, 4.398], [0.0, 0.0, 4.398], [0.0, 4.012, 4.398], [0.0, 8.024, 4.398], [-6.016, 3.996, 5.688], [2.009, 3.986, 5.684], [2.003, 8.038, 5.685], [-2.007, 4.015, 5.689], [-2.006, 8.018, 5.728], [2.003, 6.012, 7.195], [-5.965, 5.992, 7.249], [-2.064, 2.02, 7.25], [-2.041, 10.046, 7.279], [-1.976, 5.99, 7.28], [-0.002, 1.992, 8.711], [-4.08, 9.987, 8.813], [0.064, 6.034, 8.814], [-3.972, 5.961, 8.844], [-4.056, 2.037, 8.844], [0.176, 3.972, 10.008], [3.836, 8.035, 10.008], [-3.931, 7.982, 10.126], [-0.08, 8.04, 10.126], [-4.014, 3.999, 10.252], [-1.747, 4.125, 11.332], [-6.279, 3.86, 11.334], [-5.916, 7.557, 11.372], [1.903, 8.458, 11.374], [-2.006, 8.002, 11.579], [-2.896, 9.877, 12.665], [-1.11, 6.13, 12.667], [-6.187, 5.689, 12.725], [-1.838, 2.299, 12.727], [3.725, 8.079, 12.765], [0.29, 3.918, 12.766], [-0.157, 9.006, 12.79], [-3.859, 7.004, 12.79], [-5.314, 9.05, 12.929], [1.306, 6.968, 12.933], [-4.986, 3.324, 13.034], [-3.033, 4.663, 13.034], [0.001, 1.988, 14.575], [-5.867, 7.274, 14.643], [1.858, 8.74, 14.645], [-6.774, 3.85, 14.677], [-1.247, 4.138, 14.676], [0.873, 5.396, 14.703], [3.141, 6.605, 14.705], [-4.64, 5.145, 14.728], [-3.382, 2.844, 14.73], [-0.343, 7.506, 14.75], [-3.666, 8.507, 14.75], [-2.49, 6.339, 14.787], [-1.519, 9.674, 14.79], [-1.68, 2.434, 16.493], [-2.93, 4.594, 16.533], [-5.09, 3.395, 16.536], [-6.34, 5.554, 16.493], [0.462, 3.676, 16.49], [-0.784, 5.828, 16.55], [-2.005, 8.006, 16.581], [-4.184, 6.797, 16.555], [-5.413, 8.937, 16.524], [1.406, 7.076, 16.523], [0.177, 9.215, 16.556], [-3.225, 10.184, 16.553], [-0.458, 0.3, 16.494], [-1.225, 4.135, 18.349], [-2.47, 6.3, 18.37], [-4.63, 5.079, 18.349], [-5.874, 7.237, 18.352], [0.927, 5.379, 18.348], [-0.298, 7.532, 18.37], [-1.534, 9.708, 18.373], [-3.708, 8.479, 18.373], [3.089, 6.621, 18.355], [1.869, 8.775, 18.355], [-3.386, 2.909, 18.348], [-6.792, 3.854, 18.354], [0.002, 1.99, 18.341], [-0.76, 5.838, 20.188], [-2.0, 7.997, 20.19], [-4.162, 6.774, 20.179], [-5.41, 8.93, 20.184], [1.391, 7.075, 20.192], [0.166, 9.232, 20.18], [-5.084, 3.38, 20.175], [-3.239, 10.167, 20.191], [-0.465, 0.294, 20.181], [-1.692, 2.454, 20.18], [-2.921, 4.603, 20.176], [-6.324, 5.55, 20.172], [0.468, 3.689, 20.187], [-0.307, 7.531, 22.03], [-1.528, 9.69, 21.992], [-3.717, 8.446, 22.007], [3.082, 6.618, 22.006], [1.852, 8.784, 22.014], [-3.384, 2.909, 22.007], [-4.614, 5.093, 21.984], [-6.782, 3.868, 21.977], [-0.004, 1.995, 22.0], [-1.22, 4.146, 22.021], [-2.456, 6.285, 22.013], [-5.854, 7.227, 22.032], [0.933, 5.385, 22.035]]}, "structure_relaxed_in_r2scan": {"lattice_angstrom": [[4.012, 8.024, 0.0], [-8.024, 4.012, 0.0], [-2.601, -2.655, 38.161]], "species": ["Cu", "Cu", "Cu", "Cu", "Cu", "Cu", "Cu", "Cu", "Cu", "Cu", "Cu", "Cu", "Cu", "P", "Cu", "Cu", "Cu", "Cu", "Cu", "Cu", "Cu", "Cu", "Cu", "Cu", "Cu", "Cu", "P", "P", "P", "In", "In", "In", "In", "Cu", "In", "P", "P", "P", "P", "P", "Al", "Al", "Al", "Al", "Al", "P", "P", "P", "P", "P", "In", "In", "In", "In", "In", "P", "P", "P", "P", "P", "Al", "Al", "Al", "Al", "Al", "P", "P", "P", "P", "P", "In", "In", "In", "In", "In", "P", "P", "P", "P", "P", "Al", "Al", "Al", "Al", "Al", "P", "P", "P", "P", "P", "In", "In", "In", "In", "In", "P", "P", "P", "P", "P", "Al", "Al", "Al", "Al", "Al", "P", "P", "P", "P", "P", "Cu", "Cu", "Cu", "Cu", "Cu", "Cu", "Cu", "Cu", "Cu", "Cu", "Cu", "Cu", "Cu", "Cu", "Cu", "Cu", "Cu", "Cu", "Cu", "Cu", "Cu", "Cu", "Cu", "Cu", "Cu", "Cu", "Cu", "Cu", "Cu", "Cu", "Cu", "Cu", "Cu", "Cu", "Cu", "Cu", "Cu", "Cu", "Cu", "Cu", "Cu", "Cu", "Cu", "Cu", "Cu", "Cu", "Cu", "Cu", "Cu", "Cu", "Cu", "Cu", "Cu", "Cu", "Cu", "Cu", "Cu", "Cu", "Cu", "Cu", "Cu", "Cu", "Cu", "Cu", "Cu", "Cu", "Cu", "Cu", "Cu", "Cu", "Cu", "Cu", "Cu", "Cu", "Cu", "Cu", "Cu"], "cartesian_positions_angstrom": [[-4.622, 4.774, -14.417], [-2.42, 6.094, -14.407], [3.08, 6.328, -14.349], [-3.445, 2.588, -14.35], [-0.285, 7.261, -14.357], [-5.89, 7.009, -14.357], [-1.275, 3.871, -14.32], [0.004, 1.757, -14.31], [-6.796, 3.583, -14.312], [0.914, 5.091, -14.312], [-3.712, 8.265, -14.311], [1.883, 8.493, -14.277], [-1.55, 9.375, -14.293], [-4.079, 6.509, -12.857], [-3.078, 4.437, -12.554], [-6.108, 5.429, -12.503], [-0.782, 5.744, -12.515], [-5.052, 2.945, -12.474], [-3.351, 9.983, -12.465], [1.545, 6.562, -12.485], [-0.365, 0.188, -12.422], [-1.914, 2.2, -12.446], [0.39, 3.43, -12.408], [0.016, 8.719, -12.423], [-5.322, 8.359, -12.202], [-2.245, 7.791, -12.213], [-1.395, 4.05, -11.107], [-6.553, 3.825, -11.027], [1.781, 8.286, -11.08], [-6.018, 6.473, -10.047], [-1.906, 9.409, -10.059], [2.014, 5.633, -9.966], [-1.926, 6.351, -9.885], [3.643, 7.991, -9.654], [-2.031, 2.271, -9.416], [-4.028, 6.056, -8.418], [-3.927, 9.986, -8.383], [0.074, 6.02, -8.298], [-0.161, 10.035, -8.227], [0.171, 1.993, -8.224], [-4.03, 8.005, -7.02], [-4.074, 4.077, -7.04], [0.052, 8.005, -6.973], [-3.952, 11.971, -6.974], [-0.019, 4.044, -6.961], [-6.002, 4.018, -5.666], [2.004, 4.015, -5.69], [2.054, 8.023, -5.694], [-2.054, 4.015, -5.72], [-2.003, 8.017, -5.714], [-2.006, 10.03, -4.14], [-6.018, 6.018, -4.14], [2.006, 6.018, -4.14], [-2.006, 2.006, -4.14], [-2.006, 6.018, -4.14], [0.0, 10.03, -2.588], [-4.012, 6.018, -2.588], [-4.012, 10.03, -2.588], [0.0, 2.006, -2.588], [0.0, 6.018, -2.588], [-4.012, 4.012, -1.294], [-4.012, 8.024, -1.294], [0.0, 0.0, -1.294], [0.0, 4.012, -1.294], [0.0, 8.024, -1.294], [-6.018, 4.012, 0.0], [2.006, 4.012, 0.0], [2.006, 8.024, 0.0], [-2.006, 4.012, 0.0], [-2.006, 8.024, 0.0], [-2.006, 10.03, 1.552], [-6.018, 6.018, 1.552], [2.006, 6.018, 1.552], [-2.006, 2.006, 1.552], [-2.006, 6.018, 1.552], [0.0, 10.03, 3.104], [-4.012, 6.018, 3.104], [-4.012, 10.03, 3.104], [0.0, 2.006, 3.104], [0.0, 6.018, 3.104], [-4.012, 4.012, 4.398], [-4.012, 8.024, 4.398], [0.0, 0.0, 4.398], [0.0, 4.012, 4.398], [0.0, 8.024, 4.398], [-6.018, 3.998, 5.689], [2.007, 3.991, 5.687], [2.002, 8.033, 5.687], [-2.008, 4.014, 5.691], [-2.007, 8.018, 5.727], [1.998, 6.011, 7.205], [-5.972, 5.994, 7.245], [-2.064, 2.015, 7.246], [-2.041, 10.044, 7.279], [-1.983, 5.99, 7.28], [-0.007, 1.991, 8.716], [-4.079, 9.995, 8.817], [0.052, 6.025, 8.824], [-3.986, 5.972, 8.84], [-4.053, 2.024, 8.841], [0.156, 3.962, 10.016], [3.845, 8.04, 10.012], [-3.947, 7.99, 10.123], [-0.082, 8.03, 10.126], [-4.017, 3.997, 10.218], [-1.774, 4.134, 11.347], [-6.267, 3.849, 11.345], [-5.918, 7.563, 11.384], [1.892, 8.449, 11.385], [-2.019, 8.003, 11.58], [-2.897, 9.869, 12.683], [-1.113, 6.149, 12.69], [-6.162, 5.682, 12.725], [-1.866, 2.302, 12.729], [3.723, 8.073, 12.769], [0.282, 3.928, 12.77], [-0.168, 9.001, 12.813], [-3.855, 7.007, 12.816], [-5.305, 9.056, 12.926], [1.299, 6.955, 12.935], [-4.984, 3.319, 13.042], [-3.033, 4.676, 13.053], [0.002, 1.989, 14.568], [-5.864, 7.273, 14.634], [1.854, 8.741, 14.642], [-6.77, 3.852, 14.671], [-1.244, 4.135, 14.676], [0.878, 5.39, 14.716], [3.139, 6.606, 14.712], [-4.64, 5.142, 14.746], [-3.384, 2.85, 14.742], [-0.332, 7.502, 14.764], [-3.666, 8.515, 14.763], [-2.485, 6.342, 14.803], [-1.519, 9.677, 14.808], [-1.677, 2.436, 16.497], [-2.924, 4.592, 16.54], [-5.092, 3.401, 16.549], [-6.341, 5.553, 16.497], [0.468, 3.672, 16.497], [-0.784, 5.824, 16.546], [-2.002, 8.008, 16.586], [-4.184, 6.798, 16.557], [-5.41, 8.934, 16.524], [1.415, 7.077, 16.533], [0.185, 9.217, 16.554], [-3.221, 10.193, 16.556], [-0.458, 0.304, 16.49], [-1.215, 4.136, 18.345], [-2.472, 6.302, 18.364], [-4.625, 5.082, 18.344], [-5.871, 7.236, 18.35], [0.931, 5.381, 18.338], [-0.292, 7.53, 18.352], [-1.524, 9.715, 18.368], [-3.704, 8.49, 18.362], [3.097, 6.618, 18.352], [1.875, 8.779, 18.354], [-3.386, 2.906, 18.343], [-6.795, 3.859, 18.356], [0.004, 1.99, 18.337], [-0.756, 5.842, 20.174], [-1.994, 8.002, 20.167], [-4.157, 6.785, 20.171], [-5.404, 8.931, 20.173], [1.396, 7.077, 20.18], [0.174, 9.226, 20.172], [-5.081, 3.386, 20.168], [-3.228, 10.175, 20.185], [-0.462, 0.294, 20.18], [-1.686, 2.464, 20.172], [-2.915, 4.607, 20.166], [-6.318, 5.552, 20.164], [0.476, 3.692, 20.184], [-0.299, 7.533, 22.017], [-1.518, 9.696, 21.985], [-3.7, 8.458, 21.99], [3.093, 6.619, 21.993], [1.856, 8.785, 22.007], [-3.379, 2.913, 21.983], [-4.605, 5.104, 21.965], [-6.772, 3.872, 21.978], [0.004, 1.999, 21.972], [-1.213, 4.159, 22.013], [-2.443, 6.296, 21.994], [-5.846, 7.24, 22.018], [0.94, 5.39, 22.02]]}}, {"contact_face": "(111)", "contact_strains_percent": [0.3, -3.5], "area_angstrom2": 80.5, "formula": "Al20Cu98In20P45", "electron_barrier_eV": 1.04, "hole_barrier_eV": 1.19, "interface_energy_J_per_m2": 1.04, "rough_electron_barriers_at_the_semiconductors_upper_and_lower_faces_from_the_field_in_its_middle_eV": [1.13, 0.95], "k_mesh": [4, 4, 1], "largest_force_eV_per_angstrom": 0.038, "relaxation_settled": true, "thickest_mixed_layer_angstrom": 0.0, "contact_atoms": 98, "contact_atoms_over_3.6_angstrom_from_the_semiconductors": 65, "structure_from_the_learned_potential": {"lattice_angstrom": [[4.012, 8.024, 0.0], [-8.024, 4.012, 0.0], [1.798, 2.49, 37.828]], "species": ["Cu", "Cu", "Cu", "Cu", "Cu", "Cu", "Cu", "Cu", "Cu", "Cu", "Cu", "Cu", "Cu", "Cu", "Cu", "Cu", "Cu", "Cu", "Cu", "Cu", "Cu", "Cu", "Cu", "Cu", "Cu", "Cu", "Cu", "P", "P", "P", "P", "P", "In", "In", "In", "In", "In", "P", "P", "P", "P", "P", "Al", "Al", "Al", "Al", "Al", "P", "P", "P", "P", "P", "In", "In", "In", "In", "In", "P", "P", "P", "P", "P", "Al", "Al", "Al", "Al", "Al", "P", "P", "P", "P", "P", "In", "In", "In", "In", "In", "P", "P", "P", "P", "P", "Al", "Al", "Al", "Al", "Al", "P", "P", "P", "P", "P", "In", "In", "In", "In", "In", "P", "P", "P", "P", "P", "Al", "Al", "Al", "Al", "Al", "P", "P", "P", "P", "P", "Cu", "Cu", "Cu", "Cu", "Cu", "Cu", "Cu", "Cu", "Cu", "Cu", "Cu", "Cu", "Cu", "Cu", "Cu", "Cu", "Cu", "Cu", "Cu", "Cu", "Cu", "Cu", "Cu", "Cu", "Cu", "Cu", "Cu", "Cu", "Cu", "Cu", "Cu", "Cu", "Cu", "Cu", "Cu", "Cu", "Cu", "Cu", "Cu", "Cu", "Cu", "Cu", "Cu", "Cu", "Cu", "Cu", "Cu", "Cu", "Cu", "Cu", "Cu", "Cu", "Cu", "Cu", "Cu", "Cu", "Cu", "Cu", "Cu", "Cu", "Cu", "Cu", "Cu", "Cu", "Cu", "Cu", "Cu", "Cu", "Cu", "Cu", "Cu"], "cartesian_positions_angstrom": [[-1.959, 2.045, -14.947], [-3.843, 3.589, -14.882], [-0.07, 0.521, -14.852], [0.924, 5.283, -14.775], [-0.914, 6.851, -14.778], [-2.28, 10.913, -14.826], [-5.648, 5.253, -14.818], [-0.4, 9.274, -14.788], [-3.325, 6.022, -14.703], [0.445, 2.854, -14.765], [-1.454, 4.432, -14.695], [-4.652, 10.132, -14.703], [-5.209, 7.696, -14.626], [-2.779, 8.48, -14.648], [1.491, 7.699, -14.674], [-3.208, 2.159, -12.805], [-0.812, 1.886, -12.772], [-1.788, 5.923, -12.668], [1.79, 6.146, -12.667], [-1.656, 10.062, -12.673], [0.097, 4.195, -12.627], [-6.4, 5.975, -12.664], [-0.112, 7.88, -12.637], [-4.086, 6.859, -12.508], [-3.93, 11.636, -12.598], [-3.969, 9.175, -12.522], [-4.127, 4.417, -12.618], [-1.995, 3.86, -11.633], [1.967, 8.203, -11.627], [-5.901, 8.06, -11.55], [-2.144, 7.998, -11.551], [-6.027, 4.011, -11.412], [2.03, 6.126, -9.901], [-2.02, 5.926, -9.896], [-6.015, 6.067, -9.808], [-2.004, 9.987, -9.806], [-2.004, 2.025, -9.793], [0.006, 6.025, -8.357], [-3.992, 6.013, -8.295], [-4.027, 10.048, -8.294], [-0.003, 10.024, -8.263], [0.008, 2.026, -8.265], [0.011, 4.045, -6.998], [-0.002, 8.005, -6.998], [-4.008, 8.031, -7.0], [-8.019, 4.019, -6.981], [-4.011, 4.02, -6.979], [-6.014, 4.012, -5.695], [2.013, 4.012, -5.706], [2.003, 8.018, -5.705], [-1.995, 4.017, -5.706], [-2.004, 8.023, -5.707], [-2.006, 10.03, -4.14], [-6.018, 6.018, -4.14], [2.006, 6.018, -4.14], [-2.006, 2.006, -4.14], [-2.006, 6.018, -4.14], [0.0, 10.03, -2.588], [-4.012, 6.018, -2.588], [-4.012, 10.03, -2.588], [0.0, 2.006, -2.588], [0.0, 6.018, -2.588], [-4.012, 4.012, -1.294], [-4.012, 8.024, -1.294], [0.0, 0.0, -1.294], [0.0, 4.012, -1.294], [0.0, 8.024, -1.294], [-6.018, 4.012, 0.0], [2.006, 4.012, 0.0], [2.006, 8.024, 0.0], [-2.006, 4.012, 0.0], [-2.006, 8.024, 0.0], [-2.006, 10.03, 1.552], [-6.018, 6.018, 1.552], [2.006, 6.018, 1.552], [-2.006, 2.006, 1.552], [-2.006, 6.018, 1.552], [0.0, 10.03, 3.104], [-4.012, 6.018, 3.104], [-4.012, 10.03, 3.104], [0.0, 2.006, 3.104], [0.0, 6.018, 3.104], [-4.012, 4.012, 4.398], [-4.012, 8.024, 4.398], [0.0, 0.0, 4.398], [0.0, 4.012, 4.398], [0.0, 8.024, 4.398], [-6.017, 4.008, 5.696], [2.006, 4.006, 5.698], [2.007, 8.015, 5.692], [-2.004, 4.003, 5.693], [-2.008, 8.015, 5.696], [-2.006, 1.995, 7.242], [-2.009, 6.007, 7.245], [-2.017, 10.024, 7.244], [2.007, 6.015, 7.25], [-6.018, 6.014, 7.25], [-0.007, 10.022, 8.792], [-0.002, 6.035, 8.799], [-0.004, 1.979, 8.802], [-4.009, 5.986, 8.81], [-4.012, 10.001, 8.815], [-0.003, 4.013, 10.044], [-3.996, 7.986, 10.095], [-4.015, 3.979, 10.103], [-0.002, 8.042, 10.103], [-4.014, 12.006, 10.111], [1.976, 3.982, 11.423], [-1.976, 4.095, 11.436], [2.0, 8.021, 11.482], [-6.04, 3.91, 11.547], [-1.981, 8.127, 11.551], [-2.287, 2.081, 12.545], [2.192, 5.956, 12.548], [-5.893, 5.978, 12.578], [-0.009, 3.379, 12.583], [-2.142, 6.07, 12.584], [-0.118, 0.732, 12.66], [-0.879, 9.874, 12.674], [0.075, 7.421, 12.664], [-3.26, 10.299, 12.694], [-3.972, 4.222, 12.67], [-4.069, 7.864, 12.655], [1.181, 4.46, 14.567], [-5.554, 4.452, 14.642], [-2.54, 7.668, 14.611], [-1.294, 3.66, 14.645], [0.599, 2.059, 14.682], [-4.454, 9.279, 14.681], [-3.666, 2.834, 14.705], [-0.672, 6.057, 14.657], [-1.761, 1.232, 14.773], [1.662, 6.887, 14.732], [-4.974, 6.855, 14.73], [-3.139, 5.28, 14.735], [-0.176, 8.516, 14.795], [-3.944, 11.635, 14.81], [-2.07, 10.074, 14.864], [2.166, 5.474, 16.747], [-6.393, 7.091, 16.759], [-6.935, 4.688, 16.803], [-3.48, 10.299, 16.881], [0.286, 7.092, 16.807], [-0.234, 4.666, 16.716], [-0.789, 2.277, 16.808], [2.672, 7.89, 16.856], [-1.596, 8.688, 16.846], [-2.097, 6.286, 16.748], [-2.655, 3.878, 16.776], [0.812, 9.507, 16.849], [-3.963, 7.892, 16.759], [-4.54, 5.474, 16.799], [-5.069, 3.088, 16.838], [0.766, 5.698, 18.826], [0.226, 3.292, 18.846], [-0.317, 0.892, 18.911], [3.145, 6.508, 18.93], [-1.113, 7.306, 18.873], [-1.637, 4.895, 18.829], [-2.2, 2.496, 18.894], [1.273, 8.114, 18.933], [-2.991, 8.918, 18.927], [-3.508, 6.502, 18.833], [-4.065, 4.095, 18.883], [-0.604, 9.718, 18.938], [-5.371, 8.112, 18.833], [-5.934, 5.706, 18.888], [-6.478, 3.302, 18.941], [-0.631, 5.925, 20.901], [-1.194, 3.506, 20.932], [-1.72, 1.127, 20.985], [1.742, 6.726, 21.002], [-2.505, 7.521, 20.943], [-3.059, 5.11, 20.907], [-3.618, 2.711, 21.003], [-0.134, 8.324, 21.013], [-4.386, 9.147, 20.999], [-4.904, 6.733, 20.922], [-5.476, 4.32, 20.994], [-2.001, 9.944, 21.078], [1.252, 4.324, 20.877], [0.682, 1.923, 20.996], [-3.866, 11.547, 21.036]]}, "structure_relaxed_in_r2scan": {"lattice_angstrom": [[4.012, 8.024, 0.0], [-8.024, 4.012, 0.0], [1.779, 2.486, 37.838]], "species": ["Cu", "Cu", "Cu", "Cu", "Cu", "Cu", "Cu", "Cu", "Cu", "Cu", "Cu", "Cu", "Cu", "Cu", "Cu", "Cu", "Cu", "Cu", "Cu", "Cu", "Cu", "Cu", "Cu", "Cu", "Cu", "Cu", "Cu", "P", "P", "P", "P", "P", "In", "In", "In", "In", "In", "P", "P", "P", "P", "P", "Al", "Al", "Al", "Al", "Al", "P", "P", "P", "P", "P", "In", "In", "In", "In", "In", "P", "P", "P", "P", "P", "Al", "Al", "Al", "Al", "Al", "P", "P", "P", "P", "P", "In", "In", "In", "In", "In", "P", "P", "P", "P", "P", "Al", "Al", "Al", "Al", "Al", "P", "P", "P", "P", "P", "In", "In", "In", "In", "In", "P", "P", "P", "P", "P", "Al", "Al", "Al", "Al", "Al", "P", "P", "P", "P", "P", "Cu", "Cu", "Cu", "Cu", "Cu", "Cu", "Cu", "Cu", "Cu", "Cu", "Cu", "Cu", "Cu", "Cu", "Cu", "Cu", "Cu", "Cu", "Cu", "Cu", "Cu", "Cu", "Cu", "Cu", "Cu", "Cu", "Cu", "Cu", "Cu", "Cu", "Cu", "Cu", "Cu", "Cu", "Cu", "Cu", "Cu", "Cu", "Cu", "Cu", "Cu", "Cu", "Cu", "Cu", "Cu", "Cu", "Cu", "Cu", "Cu", "Cu", "Cu", "Cu", "Cu", "Cu", "Cu", "Cu", "Cu", "Cu", "Cu", "Cu", "Cu", "Cu", "Cu", "Cu", "Cu", "Cu", "Cu", "Cu", "Cu", "Cu", "Cu"], "cartesian_positions_angstrom": [[-1.962, 2.063, -14.96], [-3.841, 3.609, -14.887], [-0.072, 0.541, -14.86], [0.924, 5.3, -14.776], [-0.915, 6.862, -14.776], [-2.282, 10.932, -14.822], [-5.646, 5.272, -14.828], [-0.397, 9.293, -14.806], [-3.324, 6.033, -14.709], [0.448, 2.866, -14.784], [-1.45, 4.445, -14.704], [-4.649, 10.143, -14.707], [-5.212, 7.711, -14.619], [-2.776, 8.496, -14.644], [1.497, 7.717, -14.676], [-3.224, 2.16, -12.82], [-0.791, 1.886, -12.796], [-1.772, 5.9, -12.66], [1.778, 6.156, -12.661], [-1.658, 10.058, -12.691], [0.105, 4.19, -12.626], [-6.384, 5.969, -12.677], [-0.112, 7.88, -12.631], [-4.07, 6.858, -12.507], [-3.905, 11.632, -12.616], [-3.974, 9.187, -12.512], [-4.143, 4.428, -12.62], [-1.991, 3.816, -11.646], [1.978, 8.23, -11.644], [-5.905, 8.056, -11.558], [-2.134, 7.987, -11.556], [-6.026, 3.996, -11.394], [2.025, 6.119, -9.91], [-2.026, 5.922, -9.907], [-6.028, 6.069, -9.812], [-1.995, 9.971, -9.804], [-2.006, 2.017, -9.777], [0.001, 6.014, -8.355], [-3.996, 6.0, -8.298], [-4.031, 10.037, -8.296], [-0.005, 10.011, -8.246], [0.008, 2.015, -8.249], [0.01, 4.034, -6.996], [-0.009, 7.995, -6.994], [-4.013, 8.02, -7.005], [-8.02, 4.008, -6.979], [-4.016, 4.01, -6.978], [-6.018, 4.011, -5.685], [2.012, 4.012, -5.696], [2.0, 8.017, -5.696], [-1.998, 4.018, -5.697], [-2.013, 8.022, -5.698], [-2.006, 10.03, -4.14], [-6.018, 6.018, -4.14], [2.006, 6.018, -4.14], [-2.006, 2.006, -4.14], [-2.006, 6.018, -4.14], [0.0, 10.03, -2.588], [-4.012, 6.018, -2.588], [-4.012, 10.03, -2.588], [0.0, 2.006, -2.588], [0.0, 6.018, -2.588], [-4.012, 4.012, -1.294], [-4.012, 8.024, -1.294], [0.0, 0.0, -1.294], [0.0, 4.012, -1.294], [0.0, 8.024, -1.294], [-6.018, 4.012, 0.0], [2.006, 4.012, 0.0], [2.006, 8.024, 0.0], [-2.006, 4.012, 0.0], [-2.006, 8.024, 0.0], [-2.006, 10.03, 1.552], [-6.018, 6.018, 1.552], [2.006, 6.018, 1.552], [-2.006, 2.006, 1.552], [-2.006, 6.018, 1.552], [0.0, 10.03, 3.104], [-4.012, 6.018, 3.104], [-4.012, 10.03, 3.104], [0.0, 2.006, 3.104], [0.0, 6.018, 3.104], [-4.012, 4.012, 4.398], [-4.012, 8.024, 4.398], [0.0, 0.0, 4.398], [0.0, 4.012, 4.398], [0.0, 8.024, 4.398], [-6.018, 4.014, 5.696], [2.006, 4.012, 5.696], [2.007, 8.021, 5.692], [-2.006, 4.01, 5.693], [-2.009, 8.02, 5.695], [-2.007, 2.002, 7.248], [-2.011, 6.012, 7.253], [-2.018, 10.029, 7.247], [2.013, 6.019, 7.253], [-6.019, 6.02, 7.257], [-0.011, 10.033, 8.791], [0.003, 6.047, 8.794], [-0.007, 1.995, 8.802], [-4.012, 5.999, 8.816], [-4.009, 10.013, 8.819], [-0.006, 4.031, 10.042], [-3.998, 8.0, 10.098], [-4.024, 3.988, 10.102], [-0.003, 8.048, 10.095], [-4.021, 12.022, 10.109], [1.975, 4.009, 11.443], [-1.987, 4.119, 11.43], [1.989, 8.056, 11.479], [-6.058, 3.94, 11.538], [-1.96, 8.133, 11.546], [-2.305, 2.116, 12.56], [2.242, 5.989, 12.534], [-5.895, 5.996, 12.576], [-0.024, 3.358, 12.57], [-2.151, 6.082, 12.564], [-0.13, 0.752, 12.67], [-0.856, 9.861, 12.683], [0.087, 7.379, 12.662], [-3.247, 10.314, 12.693], [-3.989, 4.221, 12.67], [-4.058, 7.869, 12.648], [1.196, 4.438, 14.533], [-5.556, 4.433, 14.644], [-2.533, 7.655, 14.608], [-1.284, 3.641, 14.649], [0.602, 2.046, 14.698], [-4.442, 9.267, 14.675], [-3.667, 2.82, 14.712], [-0.668, 6.039, 14.658], [-1.753, 1.212, 14.758], [1.663, 6.865, 14.725], [-4.952, 6.837, 14.728], [-3.128, 5.261, 14.723], [-0.167, 8.497, 14.785], [-3.94, 11.613, 14.801], [-2.06, 10.059, 14.855], [2.172, 5.46, 16.744], [-6.382, 7.078, 16.746], [-6.932, 4.673, 16.801], [-3.461, 10.288, 16.881], [0.297, 7.086, 16.803], [-0.222, 4.653, 16.713], [-0.794, 2.262, 16.806], [2.678, 7.874, 16.849], [-1.588, 8.675, 16.838], [-2.092, 6.271, 16.741], [-2.65, 3.868, 16.774], [0.826, 9.492, 16.846], [-3.956, 7.886, 16.766], [-4.534, 5.458, 16.794], [-5.068, 3.075, 16.84], [0.76, 5.702, 18.819], [0.225, 3.286, 18.828], [-0.324, 0.892, 18.91], [3.147, 6.506, 18.916], [-1.115, 7.306, 18.865], [-1.641, 4.898, 18.836], [-2.205, 2.499, 18.9], [1.273, 8.112, 18.942], [-2.986, 8.92, 18.93], [-3.512, 6.503, 18.819], [-4.069, 4.091, 18.883], [-0.605, 9.721, 18.931], [-5.379, 8.112, 18.84], [-5.936, 5.704, 18.885], [-6.485, 3.303, 18.959], [-0.643, 5.94, 20.904], [-1.198, 3.514, 20.925], [-1.728, 1.138, 20.99], [1.736, 6.731, 20.998], [-2.522, 7.524, 20.936], [-3.075, 5.122, 20.909], [-3.626, 2.717, 21.013], [-0.143, 8.331, 21.012], [-4.39, 9.157, 20.992], [-4.916, 6.744, 20.925], [-5.478, 4.328, 20.999], [-2.008, 9.954, 21.091], [1.231, 4.332, 20.866], [0.674, 1.931, 20.999], [-3.877, 11.555, 21.05]]}}, {"contact_face": "(100)", "contact_strains_percent": [-1.6, -1.6], "area_angstrom2": 80.5, "formula": "Al20Cu104In20P44", "electron_barrier_eV": 1.13, "hole_barrier_eV": 1.1, "interface_energy_J_per_m2": 1.08, "rough_electron_barriers_at_the_semiconductors_upper_and_lower_faces_from_the_field_in_its_middle_eV": [1.08, 1.19], "k_mesh": [4, 4, 1], "largest_force_eV_per_angstrom": 0.04, "relaxation_settled": true, "thickest_mixed_layer_angstrom": 1.6, "contact_atoms": 104, "contact_atoms_over_3.6_angstrom_from_the_semiconductors": 68, "structure_from_the_learned_potential": {"lattice_angstrom": [[4.012, 8.024, 0.0], [-8.024, 4.012, 0.0], [-1.239, 1.833, 38.563]], "species": ["Cu", "Cu", "Cu", "Cu", "Cu", "Cu", "Cu", "Cu", "Cu", "Cu", "Cu", "Cu", "Cu", "P", "Cu", "Cu", "Cu", "Cu", "Cu", "Cu", "Cu", "Cu", "Cu", "Cu", "Cu", "P", "P", "Cu", "P", "In", "In", "In", "In", "In", "P", "P", "P", "P", "P", "Al", "Al", "Al", "Al", "Al", "P", "P", "P", "P", "P", "In", "In", "In", "In", "In", "P", "P", "P", "P", "P", "Al", "Al", "Al", "Al", "Al", "P", "P", "P", "P", "P", "In", "In", "In", "In", "In", "P", "P", "P", "P", "P", "Al", "Al", "Al", "Al", "Al", "P", "P", "P", "P", "P", "In", "In", "In", "In", "In", "P", "P", "P", "P", "P", "Al", "Al", "Al", "Al", "Al", "P", "P", "P", "Cu", "P", "Cu", "P", "Cu", "Cu", "Cu", "Cu", "Cu", "Cu", "Cu", "Cu", "Cu", "Cu", "Cu", "Cu", "Cu", "Cu", "Cu", "Cu", "Cu", "Cu", "Cu", "Cu", "Cu", "Cu", "Cu", "Cu", "Cu", "Cu", "Cu", "Cu", "Cu", "Cu", "Cu", "Cu", "Cu", "Cu", "Cu", "Cu", "Cu", "Cu", "Cu", "Cu", "Cu", "Cu", "Cu", "Cu", "Cu", "Cu", "Cu", "Cu", "Cu", "Cu", "Cu", "Cu", "Cu", "Cu", "Cu", "Cu", "Cu", "Cu", "Cu", "Cu", "Cu", "Cu", "Cu", "Cu", "Cu", "Cu", "Cu", "Cu", "Cu", "Cu", "Cu", "Cu", "Cu", "Cu", "Cu", "Cu", "Cu"], "cartesian_positions_angstrom": [[-2.302, 1.803, -14.481], [0.194, 2.022, -14.443], [-5.39, 6.368, -14.428], [-0.72, 9.401, -14.389], [-3.521, 11.589, -14.382], [-2.924, 6.762, -14.38], [-0.14, 4.558, -14.382], [-0.438, 6.995, -14.377], [2.018, 7.323, -14.373], [-3.192, 9.169, -14.358], [-2.638, 4.278, -14.36], [-5.042, 3.858, -14.34], [2.355, 4.806, -14.3], [-1.271, 3.198, -12.764], [-0.891, 0.783, -12.628], [-6.457, 4.862, -12.596], [-1.568, 5.724, -12.585], [-2.009, 10.318, -12.521], [1.023, 3.289, -12.525], [-4.545, 10.311, -12.516], [-4.082, 5.658, -12.519], [0.966, 5.915, -12.503], [-3.44, 1.996, -12.308], [-3.151, 8.037, -12.066], [-0.724, 7.964, -12.018], [-5.356, 8.286, -11.455], [1.514, 7.932, -11.36], [-2.715, 4.053, -11.252], [-4.964, 3.852, -11.224], [-2.005, 6.286, -10.016], [-5.976, 6.045, -9.98], [-1.963, 9.547, -9.946], [-2.115, 2.011, -9.722], [2.008, 6.032, -9.634], [0.038, 2.007, -8.384], [-3.99, 6.09, -8.338], [-3.898, 10.062, -8.29], [-0.093, 6.017, -8.267], [-0.108, 9.976, -8.193], [-4.023, 4.053, -7.042], [-0.027, 4.002, -7.014], [-7.961, 4.036, -7.012], [-4.022, 8.048, -6.99], [0.008, 7.996, -6.926], [-5.991, 4.035, -5.691], [1.983, 4.017, -5.709], [2.056, 8.018, -5.704], [-2.023, 3.997, -5.714], [-2.022, 8.017, -5.671], [-2.006, 10.03, -4.14], [-6.018, 6.018, -4.14], [2.006, 6.018, -4.14], [-2.006, 2.006, -4.14], [-2.006, 6.018, -4.14], [0.0, 10.03, -2.588], [-4.012, 6.018, -2.588], [-4.012, 10.03, -2.588], [0.0, 2.006, -2.588], [0.0, 6.018, -2.588], [-4.012, 4.012, -1.294], [-4.012, 8.024, -1.294], [0.0, 0.0, -1.294], [0.0, 4.012, -1.294], [0.0, 8.024, -1.294], [-6.018, 4.012, 0.0], [2.006, 4.012, 0.0], [2.006, 8.024, 0.0], [-2.006, 4.012, 0.0], [-2.006, 8.024, 0.0], [-2.006, 10.03, 1.552], [-6.018, 6.018, 1.552], [2.006, 6.018, 1.552], [-2.006, 2.006, 1.552], [-2.006, 6.018, 1.552], [0.0, 10.03, 3.104], [-4.012, 6.018, 3.104], [-4.012, 10.03, 3.104], [0.0, 2.006, 3.104], [0.0, 6.018, 3.104], [-4.012, 4.012, 4.398], [-4.012, 8.024, 4.398], [0.0, 0.0, 4.398], [0.0, 4.012, 4.398], [0.0, 8.024, 4.398], [-6.03, 3.988, 5.698], [2.006, 4.009, 5.689], [2.006, 8.007, 5.695], [-2.001, 4.008, 5.675], [-1.997, 8.038, 5.705], [-6.07, 6.008, 7.228], [-2.063, 2.006, 7.222], [-1.935, 6.011, 7.229], [2.019, 6.003, 7.258], [-2.008, 10.029, 7.298], [-3.999, 5.964, 8.662], [-0.078, 2.03, 8.769], [0.053, 5.998, 8.844], [-4.007, 2.015, 8.854], [-4.023, 10.01, 8.9], [-4.016, 7.871, 10.05], [-4.016, 4.068, 10.098], [-0.053, 0.074, 10.123], [0.02, 8.023, 10.142], [-0.041, 3.983, 10.17], [-5.992, 7.549, 11.32], [-6.04, 4.189, 11.321], [-2.031, 7.816, 11.326], [-2.835, 10.009, 11.411], [-2.06, 4.347, 11.434], [2.398, 5.778, 11.443], [2.015, 8.079, 11.556], [-1.784, 6.21, 12.928], [-6.174, 5.818, 12.98], [-4.13, 8.455, 13.115], [-3.488, 3.674, 13.171], [-0.755, 1.406, 13.184], [0.792, 9.21, 13.224], [0.96, 6.712, 13.246], [-4.449, 10.975, 13.246], [-1.663, 8.797, 13.307], [-1.014, 3.851, 13.323], [1.41, 4.263, 13.333], [-5.942, 3.271, 13.337], [0.364, 2.778, 15.013], [-0.021, 5.321, 15.026], [-7.376, 4.379, 15.022], [-2.778, 7.4, 15.03], [-0.558, 10.234, 15.034], [-5.197, 7.121, 15.029], [-4.899, 4.707, 15.032], [-3.089, 9.89, 15.038], [-0.32, 7.752, 15.058], [-2.47, 4.987, 15.063], [2.485, 5.599, 15.065], [-2.127, 2.509, 15.07], [2.173, 8.068, 15.071], [-4.45, 10.999, 16.869], [-0.745, 1.431, 16.876], [-1.686, 8.839, 16.862], [-5.996, 3.279, 16.85], [-6.3, 5.747, 16.864], [1.402, 4.2, 16.858], [1.093, 6.673, 16.874], [0.791, 9.144, 16.884], [-3.526, 3.592, 16.88], [-3.84, 6.056, 16.879], [-4.151, 8.518, 16.872], [-1.052, 3.898, 16.866], [-1.38, 6.367, 16.876], [-7.384, 4.358, 18.69], [0.328, 2.817, 18.695], [-0.601, 10.225, 18.691], [-4.919, 4.667, 18.697], [-5.23, 7.138, 18.697], [2.488, 5.592, 18.694], [2.184, 8.06, 18.698], [-2.137, 2.509, 18.704], [-2.445, 4.978, 18.707], [-2.76, 7.45, 18.701], [-3.068, 9.915, 18.692], [0.02, 5.283, 18.695], [-0.294, 7.754, 18.691], [-6.31, 5.749, 20.516], [1.413, 4.206, 20.532], [-3.534, 3.587, 20.522], [-3.844, 6.064, 20.518], [-4.152, 8.529, 20.527], [-4.455, 10.994, 20.525], [-0.752, 1.415, 20.526], [-1.051, 3.893, 20.53], [-1.36, 6.377, 20.522], [-1.674, 8.837, 20.524], [-6.0, 3.278, 20.519], [1.101, 6.674, 20.517], [0.79, 9.133, 20.518], [-5.222, 7.134, 22.369], [2.487, 5.608, 22.363], [-2.445, 4.999, 22.31], [-2.762, 7.46, 22.342], [-3.067, 9.914, 22.345], [-7.383, 4.35, 22.358], [0.335, 2.791, 22.344], [0.026, 5.296, 22.357], [-0.28, 7.75, 22.377], [-0.595, 10.217, 22.347], [-4.936, 4.68, 22.342], [2.172, 8.043, 22.37], [-2.142, 2.49, 22.336]]}, "structure_relaxed_in_r2scan": {"lattice_angstrom": [[4.012, 8.024, 0.0], [-8.024, 4.012, 0.0], [-1.253, 1.833, 38.529]], "species": ["Cu", "Cu", "Cu", "Cu", "Cu", "Cu", "Cu", "Cu", "Cu", "Cu", "Cu", "Cu", "Cu", "P", "Cu", "Cu", "Cu", "Cu", "Cu", "Cu", "Cu", "Cu", "Cu", "Cu", "Cu", "P", "P", "Cu", "P", "In", "In", "In", "In", "In", "P", "P", "P", "P", "P", "Al", "Al", "Al", "Al", "Al", "P", "P", "P", "P", "P", "In", "In", "In", "In", "In", "P", "P", "P", "P", "P", "Al", "Al", "Al", "Al", "Al", "P", "P", "P", "P", "P", "In", "In", "In", "In", "In", "P", "P", "P", "P", "P", "Al", "Al", "Al", "Al", "Al", "P", "P", "P", "P", "P", "In", "In", "In", "In", "In", "P", "P", "P", "P", "P", "Al", "Al", "Al", "Al", "Al", "P", "P", "P", "Cu", "P", "Cu", "P", "Cu", "Cu", "Cu", "Cu", "Cu", "Cu", "Cu", "Cu", "Cu", "Cu", "Cu", "Cu", "Cu", "Cu", "Cu", "Cu", "Cu", "Cu", "Cu", "Cu", "Cu", "Cu", "Cu", "Cu", "Cu", "Cu", "Cu", "Cu", "Cu", "Cu", "Cu", "Cu", "Cu", "Cu", "Cu", "Cu", "Cu", "Cu", "Cu", "Cu", "Cu", "Cu", "Cu", "Cu", "Cu", "Cu", "Cu", "Cu", "Cu", "Cu", "Cu", "Cu", "Cu", "Cu", "Cu", "Cu", "Cu", "Cu", "Cu", "Cu", "Cu", "Cu", "Cu", "Cu", "Cu", "Cu", "Cu", "Cu", "Cu", "Cu", "Cu", "Cu", "Cu", "Cu", "Cu", "Cu", "Cu"], "cartesian_positions_angstrom": [[-2.295, 1.792, -14.483], [0.212, 2.018, -14.427], [-5.379, 6.368, -14.404], [-0.722, 9.407, -14.382], [-3.502, 11.596, -14.373], [-2.9, 6.756, -14.376], [-0.117, 4.56, -14.373], [-0.42, 6.995, -14.369], [2.034, 7.311, -14.381], [-3.185, 9.164, -14.356], [-2.63, 4.276, -14.358], [-5.038, 3.866, -14.314], [2.368, 4.797, -14.278], [-1.28, 3.195, -12.798], [-0.903, 0.774, -12.634], [-6.461, 4.87, -12.545], [-1.545, 5.713, -12.574], [-2.005, 10.323, -12.521], [1.006, 3.298, -12.473], [-4.526, 10.322, -12.526], [-4.058, 5.652, -12.513], [0.977, 5.924, -12.494], [-3.405, 1.989, -12.302], [-3.138, 8.028, -12.066], [-0.716, 7.974, -12.049], [-5.326, 8.334, -11.49], [1.502, 7.93, -11.349], [-2.705, 4.054, -11.245], [-4.953, 3.82, -11.221], [-2.025, 6.317, -10.018], [-6.0, 6.041, -10.004], [-1.964, 9.526, -9.935], [-2.108, 1.997, -9.717], [2.008, 6.034, -9.619], [0.032, 2.01, -8.363], [-4.015, 6.085, -8.348], [-3.899, 10.06, -8.281], [-0.11, 6.009, -8.275], [-0.106, 9.977, -8.193], [-4.034, 4.051, -7.041], [-0.037, 4.003, -7.006], [-7.975, 4.032, -7.002], [-4.033, 8.041, -6.99], [0.004, 7.988, -6.929], [-6.0, 4.031, -5.688], [1.976, 4.016, -5.703], [2.046, 8.02, -5.698], [-2.035, 4.004, -5.71], [-2.027, 8.016, -5.674], [-2.006, 10.03, -4.14], [-6.018, 6.018, -4.14], [2.006, 6.018, -4.14], [-2.006, 2.006, -4.14], [-2.006, 6.018, -4.14], [0.0, 10.03, -2.588], [-4.012, 6.018, -2.588], [-4.012, 10.03, -2.588], [0.0, 2.006, -2.588], [0.0, 6.018, -2.588], [-4.012, 4.012, -1.294], [-4.012, 8.024, -1.294], [0.0, 0.0, -1.294], [0.0, 4.012, -1.294], [0.0, 8.024, -1.294], [-6.018, 4.012, 0.0], [2.006, 4.012, 0.0], [2.006, 8.024, 0.0], [-2.006, 4.012, 0.0], [-2.006, 8.024, 0.0], [-2.006, 10.03, 1.552], [-6.018, 6.018, 1.552], [2.006, 6.018, 1.552], [-2.006, 2.006, 1.552], [-2.006, 6.018, 1.552], [0.0, 10.03, 3.104], [-4.012, 6.018, 3.104], [-4.012, 10.03, 3.104], [0.0, 2.006, 3.104], [0.0, 6.018, 3.104], [-4.012, 4.012, 4.398], [-4.012, 8.024, 4.398], [0.0, 0.0, 4.398], [0.0, 4.012, 4.398], [0.0, 8.024, 4.398], [-6.029, 3.989, 5.703], [2.006, 4.014, 5.695], [2.005, 8.008, 5.703], [-2.002, 4.012, 5.678], [-1.999, 8.038, 5.71], [-6.062, 6.01, 7.231], [-2.058, 2.01, 7.224], [-1.939, 6.011, 7.235], [2.019, 6.003, 7.272], [-2.006, 10.03, 7.302], [-4.0, 5.958, 8.68], [-0.069, 2.045, 8.771], [0.043, 6.004, 8.854], [-4.002, 2.012, 8.86], [-4.015, 10.019, 8.918], [-4.009, 7.864, 10.057], [-4.017, 4.055, 10.113], [-0.053, 0.102, 10.127], [0.027, 8.026, 10.148], [-0.042, 3.989, 10.173], [-5.982, 7.573, 11.334], [-6.052, 4.198, 11.325], [-2.031, 7.827, 11.33], [-2.811, 10.016, 11.415], [-2.055, 4.34, 11.453], [2.388, 5.796, 11.442], [2.025, 8.076, 11.565], [-1.734, 6.212, 12.93], [-6.197, 5.823, 12.997], [-4.116, 8.452, 13.136], [-3.498, 3.679, 13.177], [-0.752, 1.415, 13.187], [0.806, 9.219, 13.224], [0.974, 6.71, 13.262], [-4.453, 10.968, 13.268], [-1.651, 8.804, 13.311], [-1.018, 3.852, 13.342], [1.42, 4.264, 13.351], [-5.957, 3.275, 13.342], [0.362, 2.779, 15.032], [-0.016, 5.322, 15.048], [-7.374, 4.386, 15.028], [-2.771, 7.404, 15.033], [-0.556, 10.241, 15.046], [-5.194, 7.12, 15.03], [-4.897, 4.708, 15.029], [-3.083, 9.892, 15.053], [-0.315, 7.754, 15.057], [-2.466, 4.994, 15.064], [2.494, 5.598, 15.081], [-2.13, 2.507, 15.079], [2.175, 8.066, 15.069], [-4.448, 11.004, 16.866], [-0.745, 1.427, 16.876], [-1.681, 8.839, 16.862], [-5.992, 3.279, 16.856], [-6.293, 5.751, 16.864], [1.402, 4.198, 16.865], [1.096, 6.676, 16.874], [0.794, 9.141, 16.882], [-3.527, 3.599, 16.88], [-3.836, 6.058, 16.872], [-4.145, 8.514, 16.869], [-1.052, 3.896, 16.865], [-1.378, 6.366, 16.884], [-7.379, 4.362, 18.677], [0.327, 2.814, 18.679], [-0.594, 10.224, 18.678], [-4.915, 4.668, 18.69], [-5.225, 7.138, 18.689], [2.488, 5.592, 18.679], [2.184, 8.058, 18.694], [-2.138, 2.513, 18.698], [-2.444, 4.977, 18.702], [-2.761, 7.448, 18.695], [-3.07, 9.912, 18.675], [0.023, 5.28, 18.687], [-0.294, 7.753, 18.68], [-6.313, 5.751, 20.499], [1.415, 4.201, 20.517], [-3.533, 3.584, 20.514], [-3.845, 6.062, 20.511], [-4.153, 8.532, 20.515], [-4.454, 10.996, 20.511], [-0.754, 1.416, 20.522], [-1.051, 3.891, 20.515], [-1.36, 6.373, 20.51], [-1.673, 8.836, 20.502], [-6.001, 3.278, 20.495], [1.101, 6.669, 20.507], [0.795, 9.125, 20.507], [-5.224, 7.131, 22.351], [2.487, 5.602, 22.342], [-2.442, 5.0, 22.292], [-2.763, 7.461, 22.314], [-3.063, 9.916, 22.316], [-7.382, 4.353, 22.33], [0.338, 2.793, 22.327], [0.028, 5.288, 22.342], [-0.282, 7.743, 22.354], [-0.602, 10.212, 22.319], [-4.944, 4.678, 22.32], [2.175, 8.031, 22.358], [-2.143, 2.487, 22.317]]}}], "notes_on_the_results": {"notes": ["in cells 2, 3 and 4 the two interfaces together are rich in the semiconductor's anions, as the search could choose among a face's endings and add atoms; a real contact with fewer to draw on could have another barrier", "in 2 of its 4 cells the two crystals have mixed, so the interface isn't abrupt: the barrier there is that of the mixed layer found, and not of the contact's own crystal and face, and the interface energy includes the heat of that reaction, as far as this thin cell and short search let it go", "the search could add or remove atoms at the chemical potentials given, as if from a reservoir, and the interface energy includes what that gained; had the two crystals been their only source, with pure elements left over or the alloy's proportions shifted, the same cells would give 1.21 J/m², or less if those elements reacted in turn", "along (001) this ordered alloy is a stack of pure planes, and the search tried only three of each face's four endings, so which parent compound's layer meets the contact, and a surplus of up to a plane, may come from that limit or from only a slight preference"]}, "run_times": ["structure search with the learned potential PET-MAD, 4 runs (145 to 188 atoms): 693 to 1,086 s each on 16 vCPUs (AMD EPYC).", "r²SCAN relaxation in our DFT code, 4 runs (145 to 188 atoms): 183 to 358 s each on 16 vCPUs (AMD EPYC, Intel Xeon).", "r²SCAN single point in our DFT code (145 atoms): 5,807 s on 16 vCPUs (Intel Xeon).", "r²SCAN single point in our DFT code, 3 runs (183 to 188 atoms): 209 to 451 s each on 60 vCPUs (Intel Xeon)."]}